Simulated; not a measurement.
{"formula": "Li2MnRuO6", "space_group": "C2", "property": "Bader charges", "method": {"name": "r²SCAN+U (U = 1.7 eV on Mn), with Bader's analysis of the density", "program": "our DFT code", "known_error": "In our tests on over 100 crystals, our DFT code's and VASP's mean charges of an element differed by 0.01 e in the median, and by about 0.3 e at most, in perchlorates, where our DFT code's match a calculation with all the electrons."}, "notes": ["Sites are numbered by element in the order of the structure's list, and are given only where an element's atoms differ by 0.05 e or more.", "A Bader charge is not an oxidation state: in a salt it's usually smaller, and in an alloy it also counts how the atoms share the space.", "Our own script averages the atoms' charges, and gives any maximum of the density on a bond between two like atoms of a non-metal or metalloid to those atoms.", "The remaining notes are on the crystal's structure and ground state.", "r²SCAN+U can choose the wrong magnetic order, or give one to a crystal that really has none."], "caution": "The crystal's structure or ground state is in some doubt; see the notes after the results.", "structure": {"cell": {"a": 4.838, "b": 9.02, "c": 4.925, "beta": 104.68}, "sites": [["Li", "2a", 0, 0, 0], ["Li", "2a", 0, 0.3036, 0], ["Mn", "2b", 0, 0.4822, 0.5], ["Ru", "2b", 0, 0.8, 0.5], ["O", "4c", 0.2008, 0.6421, 0.7166], ["O", "4c", 0.2479, 0.4479, 0.2701], ["O", "4c", 0.2482, 0.8449, 0.2742]], "relaxed_in": "r²SCAN+U (U = 1.7 eV on Mn)", "starting_structure": "a calculated one from the Open Quantum Materials Database"}, "values": {"mean_charges_e": {"Li": 0.91, "Mn": 2.01, "Ru": 2.23, "O": -1.01}, "charges_of_unlike_sites_e": {"O1": -1.0, "O2": -1.05, "O3": -0.98}, "mean_basin_volumes_Å3": {"Li": 3.1, "Mn": 6.6, "Ru": 9.4, "O": 13.6}}, "ground_state": {"method": "r²SCAN+U", "program": "our DFT code", "energy_above_hull_meV_per_atom": 79, "magnetic_order": "antiferromagnetic"}, "notes_on_the_results": {"notes": ["The remaining notes are on the crystal's structure and ground state.", "The crystal has moments on Ru, which has no U, and in our tests on such compounds the gap in r²SCAN+U was typically a third of HSE06's.", "The ground state leaves out spin–orbit coupling, which is strong on Ru, and can change or remove the moments, and with them the order and any gap."]}, "run_times": {"this_property": ["Our DFT code, r²SCAN+U single point with Bader charges (20 atoms, 216 k-points, spin-polarised): 27 s on 16 vCPUs (AMD EPYC)."]}}